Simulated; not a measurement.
{"formula": "VSe2", "space_group": "P6_3/mmc", "property": "electric field gradients and quadrupole couplings", "method": {"name": "r²SCAN+rVV10", "program": "dft", "known_error": "In our tests on 74 crystals, none a known magnet or with a U, 83 quadrupole couplings lay typically 10% from the measured ones, but small ones can be far off, and in four salts with nearly degenerate d orbitals Fe's Mössbauer splittings were mostly 1.6 to 3 times too large."}, "notes": ["The gradients are for atoms at rest. Vzz is the tensor's principal value of largest size. A coupling is the size of eQVzz/h, for the isotope's tabulated quadrupole moment Q (Stone, IAEA, INDC(NDS)-0833, 2021).", "The gradients are those of the magnetic state, whose order, uneven filling of the orbitals or slight distortion can give a site a gradient or an asymmetry that the structure's symmetry forbids. Where it makes a site's atoms differ, the largest is given. An NQR line leaves out the hyperfine field of that order, which would split it.", "The remaining notes are on the crystal's structure and ground state.", "Without a U, the gap in r²SCAN+rVV10 of a compound with moments on an open d shell can be several times too narrow.", "r²SCAN+rVV10 can choose the wrong magnetic order, or give one to a crystal that really has none."], "structure": {"cell": {"a": 3.338, "c": 12.753}, "sites": [["V", "2b", 0, 0, 0.25], ["Se", "4f", "1/3", "2/3", 0.1261]], "relaxed_in": "r²SCAN+rVV10", "starting_structure": "a calculated one from the Open Quantum Materials Database"}, "values": {"sites": {"V": {"Vzz_1e21_V_per_m2": -5.52, "asymmetry": 0.0, "Vzz_axis": "along c", "isotope": "51V", "quadrupole_coupling_size_MHz": 6.94, "highest_NQR_line_MHz": 1.49}, "Se": {"Vzz_1e21_V_per_m2": -9.75, "asymmetry": 0.0}}}, "ground_state": {"method": "r²SCAN+rVV10", "program": "dft", "energy_above_hull_meV_per_atom": 6, "magnetic_order": "antiferromagnetic"}, "notes_on_the_results": {"notes": ["By Löwdin's projections, V's d orbitals hold 3.82 electrons, and dxy + dx²−y² − (dxz + dyz)/2 − dz² is −0.12, with z along the axis of Vzz. These counts move charge from anions to cations, so they compare only between sites with like neighbours, and to about 0.03 electron. A positive imbalance makes Vzz more positive, but uneven p orbitals, which aren't counted, often outweigh it."]}, "run_times": {"this_property": ["r²SCAN+rVV10 single point with electric field gradients (6 atoms, 363 k-points, spin-polarised): 39 s on 4 vCPUs (AMD EPYC).", "r²SCAN+rVV10 single point (6 atoms, 363 k-points, spin-polarised): 35 s on 4 vCPUs (AMD EPYC).", "Together these used 4.9 vCPU-minutes."]}}